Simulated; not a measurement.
{"formula": "GdMgB5O10", "space_group": "P2_1/c", "property": "electric field gradients and quadrupole couplings", "method": {"name": "r²SCAN", "program": "dft", "known_error": "In our tests on 74 crystals, none a known magnet or with a U, 83 quadrupole couplings lay typically 10% from the measured ones, but small ones can be far off, and in four salts with nearly degenerate d orbitals Fe's Mössbauer splittings were mostly 1.6 to 3 times too large."}, "notes": ["The gradients are for atoms at rest. Vzz is the tensor's principal value of largest size. A coupling is the size of eQVzz/h, for the isotope's tabulated quadrupole moment Q (Stone, IAEA, INDC(NDS)-0833, 2021). A site's number counts its element's sites in the structure's order.", "Spin–orbit coupling is left out, which can move the gradients at and beside Gd. In our tests it moved some heavy elements' by next to nothing, and Bi's in Bi₂Se₃ by over half.", "The gradient at Gd is less sure than the known error says: in our tests on three metals, Gd's was 0.4 to 1.6 times the measured one.", "The gradients are those of the magnetic state, whose order, uneven filling of the orbitals or slight distortion can give a site a gradient or an asymmetry that the structure's symmetry forbids. Where it makes a site's atoms differ, the largest is given. An NQR line leaves out the hyperfine field of that order, which would split it.", "The remaining notes are on the crystal's structure and ground state.", "The gap in r²SCAN is typically 20 to 30% too narrow, by our tests.", "r²SCAN can choose the wrong magnetic order, or give one to a crystal that really has none."], "caution": "Some of these results are doubtful; see the notes after them.", "structure": {"cell": {"a": 8.622, "b": 7.583, "c": 12.383, "beta": 130.95}, "sites": [["Gd", "4e", 0.0514, 0.1885, 0.2373], ["Mg", "4e", 0.4775, 0.5899, 0.8738], ["B", "4e", 0.0912, 0.672, 0.6074], ["B", "4e", 0.1542, 0.5973, 0.9996], ["B", "4e", 0.2745, 0.0312, 0.053], ["B", "4e", 0.3471, 0.5788, 0.2624], ["B", "4e", 0.4799, 0.1886, 0.9129], ["O", "4e", 0.026, 0.7258, 0.9837], ["O", "4e", 0.0881, 0.1045, 0.9149], ["O", "4e", 0.1169, 0.5443, 0.8808], ["O", "4e", 0.2034, 0.7146, 0.2357], ["O", "4e", 0.2346, 0.5269, 0.6473], ["O", "4e", 0.3163, 0.5352, 0.1322], ["O", "4e", 0.3166, 0.0859, 0.8076], ["O", "4e", 0.3238, 0.6283, 0.5085], ["O", "4e", 0.4264, 0.1497, 0.4277], ["O", "4e", 0.4471, 0.1517, 0.1297]], "relaxed_in": "r²SCAN", "starting_structure": "a calculated one from the Materials Project"}, "values": {"sites": {"Gd": {"Vzz_1e21_V_per_m2": -21.5, "asymmetry": 0.43, "isotope": "155Gd", "quadrupole_coupling_size_MHz": 660, "highest_NQR_line_MHz": 340}, "Mg": {"Vzz_1e21_V_per_m2": 1.69, "asymmetry": 0.38, "isotope": "25Mg", "quadrupole_coupling_size_MHz": 8.14, "highest_NQR_line_MHz": 2.38}, "B1": {"Vzz_1e21_V_per_m2": 0.23, "asymmetry": 0.32, "Vzz_axis": "at 38° to its shortest bond (to O)", "isotope": "11B", "quadrupole_coupling_size_MHz": 0.224, "highest_NQR_line_MHz": 0.114}, "B2": {"Vzz_1e21_V_per_m2": 2.55, "asymmetry": 0.31, "Vzz_axis": "at 88° to its shortest bond (to O)", "isotope": "11B", "quadrupole_coupling_size_MHz": 2.5, "highest_NQR_line_MHz": 1.27}, "B3": {"Vzz_1e21_V_per_m2": -0.37, "asymmetry": 0.56, "Vzz_axis": "at 18° to its shortest bond (to O)", "isotope": "11B", "quadrupole_coupling_size_MHz": 0.363, "highest_NQR_line_MHz": 0.191}, "B4": {"Vzz_1e21_V_per_m2": 0.32, "asymmetry": 0.45, "Vzz_axis": "at 78° to its shortest bond (to O)", "isotope": "11B", "quadrupole_coupling_size_MHz": 0.311, "highest_NQR_line_MHz": 0.161}, "B5": {"Vzz_1e21_V_per_m2": 2.63, "asymmetry": 0.22, "Vzz_axis": "at 90° to its shortest bond (to O)", "isotope": "11B", "quadrupole_coupling_size_MHz": 2.58, "highest_NQR_line_MHz": 1.3}, "O1": {"Vzz_1e21_V_per_m2": 8.23, "asymmetry": 0.36, "isotope": "17O", "quadrupole_coupling_size_MHz": 5.1, "highest_NQR_line_MHz": 1.49}, "O2": {"Vzz_1e21_V_per_m2": 8.07, "asymmetry": 0.61, "isotope": "17O", "quadrupole_coupling_size_MHz": 5.0, "highest_NQR_line_MHz": 1.41}, "O3": {"Vzz_1e21_V_per_m2": 5.38, "asymmetry": 0.96, "isotope": "17O", "quadrupole_coupling_size_MHz": 3.33, "highest_NQR_line_MHz": 0.887}, "O4": {"Vzz_1e21_V_per_m2": 8.1, "asymmetry": 0.77, "isotope": "17O", "quadrupole_coupling_size_MHz": 5.02, "highest_NQR_line_MHz": 1.38}, "O5": {"Vzz_1e21_V_per_m2": 8.11, "asymmetry": 0.91, "isotope": "17O", "quadrupole_coupling_size_MHz": 5.02, "highest_NQR_line_MHz": 1.35}, "O6": {"Vzz_1e21_V_per_m2": 7.69, "asymmetry": 0.73, "isotope": "17O", "quadrupole_coupling_size_MHz": 4.76, "highest_NQR_line_MHz": 1.32}, "O7": {"Vzz_1e21_V_per_m2": 7.55, "asymmetry": 0.52, "isotope": "17O", "quadrupole_coupling_size_MHz": 4.67, "highest_NQR_line_MHz": 1.34}, "O8": {"Vzz_1e21_V_per_m2": 8.24, "asymmetry": 0.5, "isotope": "17O", "quadrupole_coupling_size_MHz": 5.1, "highest_NQR_line_MHz": 1.47}, "O9": {"Vzz_1e21_V_per_m2": 5.01, "asymmetry": 0.9, "isotope": "17O", "quadrupole_coupling_size_MHz": 3.1, "highest_NQR_line_MHz": 0.835}, "O10": {"Vzz_1e21_V_per_m2": -9.19, "asymmetry": 0.88, "isotope": "17O", "quadrupole_coupling_size_MHz": 5.69, "highest_NQR_line_MHz": 1.53}}}, "ground_state": {"method": "r²SCAN", "program": "dft", "energy_above_hull_meV_per_atom": 0, "magnetic_order": "antiferromagnetic", "kind_of_order_is_decided_in_this_method": false}, "notes_on_the_results": {"notes": ["By Löwdin's projections, B2's p orbital along the axis of Vzz holds 0.53 electrons, and the two across it 0.64 each on average; B3's p orbital along the axis of Vzz holds 0.59 electrons, and the two across it 0.58 each on average; B5's p orbital along the axis of Vzz holds 0.52 electrons, and the two across it 0.63 each on average. These counts move charge from anions to cations, so they compare only between sites with like neighbours, and to about 0.03 electron. In our tests an imbalance of under 0.2 electron followed the gradient poorly.", "Where the asymmetry is near 1, Vzz's sign and axis say little.", "The remaining notes are on the crystal's structure and ground state.", "The magnetic order is undecided, since the lowest states are too close to rank with confidence."]}, "run_times": {"this_property": ["r²SCAN single point with electric field gradients (68 atoms, 75 k-points, spin-polarised): 3.3 min on 16 vCPUs (AMD EPYC).", "r²SCAN single point (68 atoms, 75 k-points, spin-polarised): 3.5 min on 16 vCPUs (AMD EPYC).", "Together these used 1.8 vCPU-hours."]}}